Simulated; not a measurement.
{"formula": "NiRh2F12", "space_group": "P-1", "property": "infrared spectrum", "method": {"name": "r²SCAN+U+rVV10 (U = 2.4 eV on Ni), from the harmonic vibrations at Γ and the Born charges, with those charges from Berry phases, and with the electronic permittivity in HSE06", "program": "dft", "known_error": "In our tests of r²SCAN on 200 measured infrared and Raman lines of 41 crystals, half of the frequencies were within 1.6% and nine in ten within 7%, soft ones worst, but no intensity was compared with a measurement; none of those tests was on a magnet."}, "notes": ["In our tests HSE06's electronic permittivity was 5% below the measured one in MnO, and 7 to 25% below PBEsol+U's in four oxides.", "By symmetry, the optical modes are 21Ag, seen in Raman spectra alone; and 21Au, seen in infrared spectra alone.", "Only a few kinds of bond are examined in naming a mode's motion, so it may also stretch others.", "The lines are at their harmonic, transverse frequencies. Stability away from Γ wasn't calculated. Intensities are areas, averaged over directions and for a mole of the formula as it's written. A relative one has the largest as 100, and is null where symmetry forbids the line. Only the main shares of the kinetic energy are given.", "The remaining notes are on the crystal's structure and ground state.", "r²SCAN+U+rVV10 can choose the wrong magnetic order, or give one to a crystal that really has none."], "caution": "The crystal's structure or ground state is in some doubt; see the notes after the results.", "structure": {"cell": {"a": 4.853, "b": 5.304, "c": 8.313, "alpha": 74.29, "beta": 89.48, "gamma": 62.58}, "sites": [["Ni", "1a", 0, 0, 0], ["Rh", "2i", 0.2548, 0.5031, 0.7428], ["F", "2i", 0.0198, 0.2596, 0.1259], ["F", "2i", 0.0341, 0.2587, 0.4409], ["F", "2i", 0.0637, 0.2455, 0.7931], ["F", "2i", 0.4518, 0.7343, 0.7026], ["F", "2i", 0.4648, 0.7445, 0.0526], ["F", "2i", 0.4678, 0.7435, 0.3664]], "relaxed_in": "r²SCAN+U+rVV10 (U = 2.4 eV on Ni)", "starting_structure": "a guess, made by putting other elements into another crystal's structure, and relaxing or resizing it with learned potentials"}, "values": {"infrared_active_lines": 21, "strongest_line_cm-1": 567, "its_intensity_km_per_mol": 1093, "total_intensity_km_per_mol": 3983, "highest_polar_longitudinal_frequency_cm-1": 726, "lines": [{"frequency_cm-1": 79, "symmetry": "Ag", "relative_intensity": null, "raman_active": true, "kinetic_energy": "F 59%, Rh 41%"}, {"frequency_cm-1": 86, "symmetry": "Ag", "relative_intensity": null, "raman_active": true, "kinetic_energy": "F 55%, Rh 45%"}, {"frequency_cm-1": 101, "symmetry": "Au", "relative_intensity": 0, "raman_active": false, "kinetic_energy": "F 81%, Ni 18%"}, {"frequency_cm-1": 102, "symmetry": "Ag", "relative_intensity": null, "raman_active": true, "kinetic_energy": "F 56%, Rh 44%"}, {"frequency_cm-1": 118, "symmetry": "Au", "relative_intensity": 0, "raman_active": false, "kinetic_energy": "F 93%"}, {"frequency_cm-1": 122, "symmetry": "Au", "relative_intensity": 0, "raman_active": false, "kinetic_energy": "F 92%"}, {"frequency_cm-1": 128, "symmetry": "Ag", "relative_intensity": null, "raman_active": true, "kinetic_energy": "F 94%"}, {"frequency_cm-1": 142, "symmetry": "Ag", "relative_intensity": null, "raman_active": true, "kinetic_energy": "F 95%"}, {"frequency_cm-1": 179, "symmetry": "Au", "relative_intensity": 2, "raman_active": false, "kinetic_energy": "F 62%, Ni 34%"}, {"frequency_cm-1": 182, "symmetry": "Ag", "relative_intensity": null, "raman_active": true, "kinetic_energy": "F 88%"}, {"frequency_cm-1": 193, "symmetry": "Au", "relative_intensity": 3, "raman_active": false, "kinetic_energy": "F 83%"}, {"frequency_cm-1": 195, "symmetry": "Ag", "relative_intensity": null, "raman_active": true, "kinetic_energy": "F 95%"}, {"frequency_cm-1": 211, "symmetry": "Au", "relative_intensity": 3, "raman_active": false, "kinetic_energy": "F 86%"}, {"frequency_cm-1": 221, "symmetry": "Au", "relative_intensity": 5, "raman_active": false, "kinetic_energy": "F 55%, Ni 39%"}, {"frequency_cm-1": 240, "symmetry": "Au", "relative_intensity": 2, "raman_active": false, "kinetic_energy": "F 79%"}, {"frequency_cm-1": 240, "symmetry": "Ag", "relative_intensity": null, "raman_active": true, "kinetic_energy": "F 95%"}, {"frequency_cm-1": 245, "symmetry": "Au", "relative_intensity": 2, "raman_active": false, "kinetic_energy": "F 81%"}, {"frequency_cm-1": 251, "symmetry": "Ag", "relative_intensity": null, "raman_active": true, "kinetic_energy": "F 96%"}, {"frequency_cm-1": 265, "symmetry": "Au", "relative_intensity": 1, "raman_active": false, "kinetic_energy": "F 72%, Rh 18%"}, {"frequency_cm-1": 267, "symmetry": "Ag", "relative_intensity": null, "raman_active": true, "kinetic_energy": "F 92%"}, {"frequency_cm-1": 269, "symmetry": "Ag", "relative_intensity": null, "raman_active": true, "kinetic_energy": "F 87%"}, {"frequency_cm-1": 271, "symmetry": "Au", "relative_intensity": 4, "raman_active": false, "kinetic_energy": "F 70%, Rh 16%"}, {"frequency_cm-1": 279, "symmetry": "Au", "relative_intensity": 3, "raman_active": false, "kinetic_energy": "F 77%"}, {"frequency_cm-1": 281, "symmetry": "Ag", "relative_intensity": null, "raman_active": true, "kinetic_energy": "F 96%"}, {"frequency_cm-1": 312, "symmetry": "Ag", "relative_intensity": null, "raman_active": true, "kinetic_energy": "F 100%"}, {"frequency_cm-1": 333, "symmetry": "Ag", "relative_intensity": null, "raman_active": true, "kinetic_energy": "F 88%"}, {"frequency_cm-1": 347, "symmetry": "Ag", "relative_intensity": null, "raman_active": true, "kinetic_energy": "F 84%, Rh 16%"}, {"frequency_cm-1": 355, "symmetry": "Au", "relative_intensity": 9, "raman_active": false, "kinetic_energy": "F 74%, Ni 19%"}, {"frequency_cm-1": 362, "symmetry": "Au", "relative_intensity": 6, "raman_active": false, "kinetic_energy": "F 65%, Ni 26%"}, {"frequency_cm-1": 373, "symmetry": "Au", "relative_intensity": 9, "raman_active": false, "kinetic_energy": "F 67%, Ni 25%"}, {"frequency_cm-1": 474, "symmetry": "Ag", "relative_intensity": null, "raman_active": true, "kinetic_energy": "F 97%", "motion": "stretches Rh–F"}, {"frequency_cm-1": 481, "symmetry": "Au", "relative_intensity": 20, "raman_active": false, "kinetic_energy": "F 98%", "motion": "stretches Rh–F"}, {"frequency_cm-1": 530, "symmetry": "Ag", "relative_intensity": null, "raman_active": true, "kinetic_energy": "F 93%", "motion": "stretches Rh–F"}, {"frequency_cm-1": 545, "symmetry": "Au", "relative_intensity": 48, "raman_active": false, "kinetic_energy": "F 92%", "motion": "stretches Rh–F"}, {"frequency_cm-1": 567, "symmetry": "Au", "relative_intensity": 100, "raman_active": false, "kinetic_energy": "F 91%", "motion": "stretches Rh–F"}, {"frequency_cm-1": 609, "symmetry": "Ag", "relative_intensity": null, "raman_active": true, "kinetic_energy": "F 95%", "motion": "stretches Rh–F"}, {"frequency_cm-1": 649, "symmetry": "Ag", "relative_intensity": null, "raman_active": true, "kinetic_energy": "F 77%, Rh 23%", "motion": "stretches Rh–F"}, {"frequency_cm-1": 654, "symmetry": "Au", "relative_intensity": 68, "raman_active": false, "kinetic_energy": "F 77%, Rh 23%", "motion": "stretches Rh–F"}, {"frequency_cm-1": 669, "symmetry": "Au", "relative_intensity": 44, "raman_active": false, "kinetic_energy": "F 81%, Rh 19%", "motion": "stretches Rh–F"}, {"frequency_cm-1": 670, "symmetry": "Ag", "relative_intensity": null, "raman_active": true, "kinetic_energy": "F 80%, Rh 20%", "motion": "stretches Rh–F"}, {"frequency_cm-1": 680, "symmetry": "Au", "relative_intensity": 33, "raman_active": false, "kinetic_energy": "F 84%, Rh 16%", "motion": "stretches Rh–F"}, {"frequency_cm-1": 715, "symmetry": "Ag", "relative_intensity": null, "raman_active": true, "kinetic_energy": "F 79%, Rh 21%", "motion": "stretches Rh–F"}]}, "ground_state": {"method": "r²SCAN+U+rVV10", "program": "dft", "energy_above_hull_meV_per_atom": 0, "magnetic_order": "antiferromagnetic"}, "notes_on_the_results": {"notes": ["The Born charges, as means over directions and each element's atoms, are 2.55 for Ni, 4.16 for Rh and −0.90 for F. A line's dipole needn't follow from the mean Born charges, since their principal values run from −2.61 to −0.21 for F.", "The remaining notes are on the crystal's structure and ground state.", "The crystal has moments on Rh, which has no U, and in our tests on such compounds the gap in r²SCAN+U+rVV10 was typically a third of HSE06's.", "The ground state leaves out spin–orbit coupling, which is strong on Rh, and can change or remove the moments, and with them the order and any gap."]}, "run_times": {"this_property": ["r²SCAN+U+rVV10 finite-difference Γ-point phonons with their ground state (30 atoms, 112 k-points, spin-polarised): 48 min on 16 vCPUs (Intel Xeon).", "r²SCAN+U+rVV10 single point with Berry-phase polarisation, 46 runs (30 atoms, 175 k-points, spin-polarised): 35 s to 3.2 min each on 16 vCPUs, summing to 85 min.", "HSE06 single point (30 atoms, 24 k-points, spin-polarised): 26 min on 16 vCPUs (AMD EPYC).", "HSE06 DFPT permittivity and Born charges with their ground state (30 atoms, 24 k-points, further k-points of its own for the field's response, spin-polarised): 18 min on 32 vCPUs (AMD EPYC).", "Together these used 52 vCPU-hours."]}}